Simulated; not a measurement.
{"material": "amorphous Si₀.₈La₀.₂O₁.₆₃N₀.₁₈ on GaN", "family": "amorphous insulators on GaN and silicon carbide", "design": {"channel": "GaN", "host": "Si", "guest": "La", "share": 0.2, "nitrogen": 0.1}, "what": "one cell of amorphous Si₀.₈La₀.₂O₁.₆₃N₀.₁₈", "formula": "La8N8O64Si32", "method": "Quenched from the melt with the learned potential PET-MAD, which also gave the vibrations, and relaxed with its cell in r²SCAN (our DFT code). The gap with vibrations is from one snapshot, so its difference from the gap at rest is noisy. A gap is at Γ. It passes over one filled level for every 20 anions, and up to as many empty ones that are spread over fewer than ten atoms. The optical permittivity is from r²SCAN in VASP.", "check_against_measurements": {"summary": "Barriers for holes were compared with 18 photoemission values from three groups, mostly of simple oxides on GaN. A change of insulator within one group's values was 0.63 eV off, against 1.03 eV for predicting no change, but among the metal oxides alone it was hardly better than predicting no change. Barriers for electrons failed the same check (1.6 eV off, no better than no change), and oxynitrides, the interface's own dipole and the other properties are unchecked.", "properties": {"barrier for holes": {"bar": "missed, with an error in a change of 0.63 eV, where 0.5 was allowed and predicting no change gives 1.03", "least_change_taken_as_resolved": "0.65 eV"}}, "failed": {"barrier for electrons": "an error in a change of 1.63 eV, against a bar of 0.50 and 1.60 for predicting no change"}}, "known_limit": "Against 12 measured cases on GaN and SiC, ten of this method's conduction edges were within about 0.8 eV, as often high as low. MgO's was about 3 eV too low, and that of an oxide of Al and Ti 1.5 eV too high. So a change in the barrier for electrons between insulators was no better than predicting none.", "caveats": ["By our own rule, a cell is partly crystallised if its cations' strongest Bragg peak is over half a perfect crystal's. Glassy ones have 0.15 to 0.4 of it, and some lie between.", "The hybrid's gaps of these glasses can miss those of real films by about 2 eV either way. Silica's is 9.9 eV against a measured 8.9 (Afanas'ev and Stesmans, 2000), and MgO's barriers on GaN are 2.3 eV for holes and 0.1 for electrons, against a measured 1.2 and 2.8 (Supardan and colleagues, 2019)."], "quench_ps": 14.1, "partly_crystallised": false, "density_g_cm3": 3.143, "optical_permittivity_zz": 2.655, "gap_ev": {"r2scan": 4.393, "hse06": 5.292, "dielectric_dependent_pbe0": 7.137, "dielectric_dependent_pbe0_with_vibrations": 7.219}, "cations": {"La": {"anions_around": 6.5, "median_bond_angstrom": 2.552}, "Si": {"anions_around": 4.0, "median_bond_angstrom": 1.639}}, "largest_force_left_ev_angstrom": 0.031, "structure_from_learned_potential": {"lattice_angstrom": [[11.835, 0.0, 0.0], [0.0, 11.835, 0.0], [0.0, 0.0, 11.835]], "sites_fractional": [["La", 0.5619, 0.7577, 0.4394], ["O", 0.5925, 0.384, 0.8756], ["Si", 0.2608, 0.4446, 0.9898], ["O", 0.7776, 0.3349, 0.0133], ["Si", 0.6103, 0.9586, 0.267], ["Si", 0.6983, 0.9425, 0.6201], ["La", 0.4245, 0.3159, 0.8237], ["O", 0.6208, 0.1396, 0.8178], ["O", 0.5991, 0.5547, 0.3937], ["N", 0.2675, 0.4591, 0.8467], ["O", 0.8232, 0.5749, 0.3289], ["Si", 0.3839, 0.0242, 0.3481], ["Si", 0.9513, 0.1427, 0.9182], ["O", 0.7818, 0.269, 0.7545], ["O", 0.7619, 0.6461, 0.774], ["O", 0.1988, 0.8515, 0.6269], ["O", 0.1728, 0.6791, 0.448], ["Si", 0.8243, 0.5768, 0.8786], ["O", 0.0322, 0.9444, 0.4836], ["La", 0.9808, 0.1069, 0.5705], ["O", 0.0781, 0.3602, 0.2926], ["O", 0.6622, 0.9027, 0.4971], ["La", 0.29, 0.145, 0.0632], ["Si", 0.4769, 0.5015, 0.362], ["O", 0.9781, 0.2603, 0.8546], ["O", 0.3987, 0.4334, 0.0232], ["O", 0.427, 0.2881, 0.2023], ["O", 0.2116, 0.328, 0.0359], ["O", 0.7882, 0.2153, 0.2109], ["O", 0.6849, 0.8382, 0.2736], ["Si", 0.8082, 0.0908, 0.2775], ["Si", 0.3061, 0.9193, 0.5775], ["O", 0.4701, 0.2049, 0.9777], ["O", 0.4774, 0.793, 0.0433], ["O", 0.678, 0.0639, 0.3201], ["Si", 0.0461, 0.4124, 0.5768], ["Si", 0.9948, 0.9651, 0.353], ["O", 0.2149, 0.7638, 0.1504], ["Si", 0.8179, 0.8552, 0.2283], ["O", 0.0341, 0.6355, 0.1404], ["N", 0.9184, 0.0921, 0.3634], ["O", 0.8207, 0.9859, 0.1826], ["Si", 0.111, 0.7813, 0.7112], ["La", 0.9753, 0.6982, 0.4642], ["O", 0.3308, 0.0503, 0.228], ["O", 0.8822, 0.4643, 0.8227], ["La", 0.8929, 0.3917, 0.3121], ["Si", 0.171, 0.633, 0.1527], ["Si", 0.4699, 0.4041, 0.1364], ["Si", 0.5035, 0.8215, 0.697], ["O", 0.0485, 0.869, 0.8065], ["Si", 0.1665, 0.3449, 0.3908], ["N", 0.7711, 0.0603, 0.6454], ["O", 0.6004, 0.403, 0.1016], ["Si", 0.1908, 0.5444, 0.767], ["Si", 0.739, 0.5393, 0.4329], ["Si", 0.6684, 0.4156, 0.9818], ["O", 0.2212, 0.5695, 0.2595], ["Si", 0.4023, 0.2644, 0.3393], ["O", 0.3887, 0.5978, 0.4109], ["O", 0.9064, 0.165, 0.0438], ["O", 0.4597, 0.3723, 0.4041], ["O", 0.2671, 0.2601, 0.3545], ["O", 0.1027, 0.3013, 0.509], ["N", 0.0863, 0.9432, 0.2507], ["O", 0.2089, 0.953, 0.0433], ["O", 0.4371, 0.7859, 0.8042], ["O", 0.3074, 0.9663, 0.4476], ["N", 0.187, 0.6805, 0.7826], ["O", 0.1294, 0.4786, 0.6649], ["O", 0.6861, 0.861, 0.9676], ["O", 0.8564, 0.7665, 0.1347], ["O", 0.7743, 0.829, 0.6677], ["O", 0.4454, 0.1445, 0.3874], ["Si", 0.9618, 0.7211, 0.0553], ["O", 0.7585, 0.4064, 0.4484], ["O", 0.231, 0.9524, 0.8458], ["Si", 0.247, 0.5845, 0.3943], ["Si", 0.5702, 0.1176, 0.9453], ["O", 0.2973, 0.166, 0.8318], ["O", 0.4563, 0.5048, 0.2273], ["O", 0.8453, 0.0798, 0.8523], ["O", 0.8975, 0.8537, 0.3399], ["O", 0.9893, 0.4914, 0.4845], ["O", 0.0562, 0.0591, 0.9292], ["O", 0.5845, 0.7165, 0.6491], ["O", 0.6777, 0.1373, 0.029], ["O", 0.5776, 0.9688, 0.1381], ["O", 0.4932, 0.9333, 0.3375], ["O", 0.7248, 0.5383, 0.965], ["Si", 0.8972, 0.3387, 0.7753], ["Si", 0.1328, 0.8823, 0.1395], ["O", 0.0042, 0.7308, 0.646], ["N", 0.9104, 0.6697, 0.9363], ["O", 0.51, 0.9948, 0.9453], ["N", 0.0443, 0.8391, 0.0247], ["Si", 0.7481, 0.1358, 0.7619], ["O", 0.2295, 0.4568, 0.4408], ["Si", 0.5663, 0.8919, 0.0225], ["Si", 0.782, 0.2122, 0.0724], ["Si", 0.2403, 0.0652, 0.7584], ["La", 0.3198, 0.7694, 0.9454], ["N", 0.7564, 0.6421, 0.5295], ["O", 0.3324, 0.0243, 0.6618], ["O", 0.9561, 0.3402, 0.6521], ["O", 0.2239, 0.5704, 0.0412], ["La", 0.8395, 0.849, 0.8608], ["O", 0.1225, 0.0935, 0.6974], ["O", 0.4203, 0.836, 0.5835], ["Si", 0.1108, 0.9313, 0.9225], ["Si", 0.7248, 0.6969, 0.6522], ["O", 0.5864, 0.9303, 0.7043]]}, "structure_after_r2scan": {"lattice_angstrom": [[11.781, -0.13, 0.031], [-0.13, 11.594, 0.046], [0.031, 0.046, 12.168]], "sites_fractional": [["La", 0.5627, 0.7583, 0.4459], ["O", 0.5946, 0.3792, 0.8798], ["Si", 0.262, 0.4468, 0.9936], ["O", 0.7793, 0.3331, 0.0116], ["Si", 0.6077, 0.9499, 0.262], ["Si", 0.6946, 0.9465, 0.6214], ["La", 0.4243, 0.3187, 0.8207], ["O", 0.6223, 0.1368, 0.8223], ["O", 0.6028, 0.5571, 0.3905], ["N", 0.2684, 0.4618, 0.8549], ["O", 0.8304, 0.5772, 0.3406], ["Si", 0.3835, 0.0186, 0.3486], ["Si", 0.9508, 0.1467, 0.9188], ["O", 0.7834, 0.2746, 0.7568], ["O", 0.7587, 0.6479, 0.7744], ["O", 0.1938, 0.8486, 0.6285], ["O", 0.1776, 0.6867, 0.4419], ["Si", 0.8233, 0.5808, 0.8771], ["O", 0.0336, 0.9437, 0.4731], ["La", 0.9799, 0.1028, 0.5667], ["O", 0.0759, 0.3556, 0.3023], ["O", 0.66, 0.9111, 0.4999], ["La", 0.2879, 0.1517, 0.0752], ["Si", 0.4799, 0.5053, 0.3546], ["O", 0.9787, 0.2692, 0.8606], ["O", 0.3989, 0.4304, 0.0268], ["O", 0.4257, 0.2866, 0.2036], ["O", 0.2049, 0.3316, 0.0427], ["O", 0.7892, 0.2143, 0.2058], ["O", 0.6843, 0.8303, 0.2771], ["Si", 0.8057, 0.0887, 0.274], ["Si", 0.3031, 0.9166, 0.5772], ["O", 0.4636, 0.1951, 0.9737], ["O", 0.4855, 0.7741, 0.0346], ["O", 0.673, 0.0614, 0.3113], ["Si", 0.0546, 0.4136, 0.5822], ["Si", 0.9938, 0.9677, 0.3465], ["O", 0.2132, 0.7716, 0.1489], ["Si", 0.818, 0.8478, 0.2294], ["O", 0.0343, 0.6342, 0.1305], ["N", 0.9132, 0.0918, 0.3614], ["O", 0.8202, 0.9814, 0.1842], ["Si", 0.1078, 0.7808, 0.7183], ["La", 0.9799, 0.7038, 0.4726], ["O", 0.3295, 0.0464, 0.2325], ["O", 0.8862, 0.472, 0.8204], ["La", 0.8914, 0.3885, 0.3183], ["Si", 0.1706, 0.6369, 0.1498], ["Si", 0.4715, 0.4042, 0.1358], ["Si", 0.4984, 0.818, 0.6959], ["O", 0.0488, 0.8705, 0.8111], ["Si", 0.1678, 0.344, 0.3951], ["N", 0.7712, 0.0645, 0.6505], ["O", 0.6018, 0.399, 0.0999], ["Si", 0.1934, 0.5441, 0.773], ["Si", 0.7402, 0.5391, 0.4376], ["Si", 0.6696, 0.4129, 0.9825], ["O", 0.2168, 0.5744, 0.2573], ["Si", 0.4019, 0.2623, 0.3378], ["O", 0.3921, 0.6041, 0.3992], ["O", 0.9048, 0.16, 0.0421], ["O", 0.4601, 0.3741, 0.3987], ["O", 0.2663, 0.2573, 0.3572], ["O", 0.1082, 0.3014, 0.5139], ["N", 0.0835, 0.9533, 0.2433], ["O", 0.2091, 0.9613, 0.0402], ["O", 0.4315, 0.7799, 0.8004], ["O", 0.3076, 0.9613, 0.4491], ["N", 0.1832, 0.682, 0.7902], ["O", 0.1438, 0.4777, 0.6663], ["O", 0.6962, 0.8581, 0.9689], ["O", 0.8557, 0.759, 0.138], ["O", 0.7704, 0.831, 0.6643], ["O", 0.4466, 0.142, 0.386], ["Si", 0.9587, 0.7235, 0.0526], ["O", 0.7556, 0.4028, 0.4514], ["O", 0.2314, 0.9574, 0.8452], ["Si", 0.2486, 0.5905, 0.387], ["Si", 0.568, 0.1121, 0.9452], ["O", 0.2926, 0.1751, 0.8169], ["O", 0.4624, 0.5076, 0.2235], ["O", 0.8449, 0.0832, 0.8527], ["O", 0.8997, 0.8487, 0.3365], ["O", 0.9966, 0.4944, 0.4942], ["O", 0.0574, 0.0655, 0.9253], ["O", 0.5804, 0.7126, 0.6507], ["O", 0.6731, 0.1335, 0.0307], ["O", 0.5761, 0.9525, 0.1365], ["O", 0.4906, 0.9258, 0.3342], ["O", 0.7257, 0.5392, 0.9638], ["Si", 0.9013, 0.3437, 0.7769], ["Si", 0.1305, 0.8896, 0.136], ["O", 0.9983, 0.7329, 0.6544], ["N", 0.9088, 0.6773, 0.9337], ["O", 0.5142, 0.9824, 0.946], ["N", 0.0427, 0.8453, 0.0247], ["Si", 0.7485, 0.1385, 0.7647], ["O", 0.2331, 0.4607, 0.4361], ["Si", 0.5736, 0.8798, 0.0206], ["Si", 0.781, 0.2088, 0.0713], ["Si", 0.2371, 0.0671, 0.7528], ["La", 0.3227, 0.7747, 0.9463], ["N", 0.7528, 0.6401, 0.5347], ["O", 0.3278, 0.0253, 0.6575], ["O", 0.9641, 0.3408, 0.6585], ["O", 0.2305, 0.5754, 0.0443], ["La", 0.8408, 0.8527, 0.8507], ["O", 0.117, 0.0896, 0.6945], ["O", 0.4161, 0.832, 0.5855], ["Si", 0.1113, 0.9363, 0.9229], ["Si", 0.7214, 0.6954, 0.654], ["O", 0.5816, 0.9307, 0.7027]]}, "run_times": ["r²SCAN and HSE06 on the channel's crystal in our DFT code (4 atoms): 11 s on 16 vCPUs (Intel Xeon).", "melt, quench and vibrations of the glass with PET-MAD, 6 runs (112 atoms): 2,209 to 2,926 s each on 4 vCPUs (AMD EPYC).", "r²SCAN relaxation of the glass in our DFT code, 6 runs (112 atoms): 128 to 378 s each on 16 vCPUs (AMD EPYC, Intel Xeon).", "levels of the glass in our DFT code, once with HSE06 and twice with dielectric-dependent PBE0, 6 runs (112 atoms): 214 to 426 s each on 16 vCPUs (AMD EPYC).", "melt and quench of the insulator on the channel with PET-MAD, 10 runs (289 atoms): 1,390 to 3,757 s each on 16 vCPUs (AMD EPYC).", "r²SCAN relaxation of the stack in our DFT code, 10 runs (379 atoms): 383 to 1,233 s each on 16 vCPUs (AMD EPYC, Intel Xeon)."]}